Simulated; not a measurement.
{"formula": "YAlO3", "space_group": "Pnma", "property": "the elastic constants, and the bulk, shear and Young's moduli", "method": {"name": "small strains, starting from the crystal as relaxed in r²SCAN", "program": "VASP 6.6.1", "run_in": "r²SCAN", "as_run": ["VASP strained the relaxed crystal, in r²SCAN."], "in_general": "The cell is strained slightly along each independent direction, its atoms are relaxed, and the elastic constants are read from the stresses, in the ground state's own method and magnetic order. The moduli are Hill's means for a dense polycrystal at 0 K. They say how a perfect crystal gives at first, and nothing of when it yields or breaks. Our DFT code, VASP or ABINIT gives the forces and stresses, and our own scripts fit the constants to them. Outside our DFT code they also relax the atoms, and they correct VASP's stress for its cutoff."}, "notes": ["VASP strained the relaxed crystal, in r²SCAN."], "structure": {"cell": {"a": 5.324, "b": 7.376, "c": 5.18}, "sites": [["Y", "4c", 0.0525, 0.25, 0.4881], ["Al", "4a", 0, 0, 0], ["O", "4c", 0.4786, 0.25, 0.5835], ["O", "8d", 0.2067, 0.544, 0.7064]], "relaxed_in": "r²SCAN", "starting_structure": "a calculated one from the Materials Project"}, "values": {"bulk_modulus_in_GPa": 211, "shear_modulus_in_GPa": 126, "Young's_modulus_in_GPa": 316}, "notes_on_the_results": {"notes": ["Elastic constants in GPa (atoms relaxed under strains of about 1%, x along a and y in the plane of a and b): C₁₁ = 319, C₁₂ = 137, C₁₃ = 132, C₂₂ = 362, C₂₃ = 147, C₃₃ = 390, C₄₄ = 148, C₅₅ = 108, C₆₆ = 171.", "A polycrystal, by Hill's mean: bulk modulus 211 GPa, shear modulus 126 GPa, Young's modulus 316 GPa, Poisson's ratio 0.25."]}, "run_times": {"this_calculation": ["The learned potential PET-OMat, finite-difference Hessian to precondition DFT's relaxation, 7 runs (20 atoms): 9 to 10 s each on 4 vCPUs (AMD EPYC), summing to 68 s.", "VASP, r²SCAN relaxation in a fixed cell for the elastic constants, 7 runs (20 atoms, 96 k-points): from 5.5 min to 9.2 min (both of those: 3 steps) on 16 vCPUs, summing to 49 min.", "Together these used 13 vCPU-hours."]}}